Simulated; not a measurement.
{"formula": "Rb2MoIBr5", "space_group": "I4mm", "property": "band gap", "method": {"name": "HSE06, without phonons or spin–orbit coupling", "program": "dft", "known_error": "In our one test on a magnet of a 4d or 5d metal HSE06's gap was about 2 eV wider than the measured one, and in 44 magnetic insulators of 3d metals it missed by 0.7 eV on average."}, "notes": ["Whether the gap is direct is judged in the zone of the magnetic cell, which is twice as large as the crystal's primitive cell and folds its bands.", "Spin–orbit coupling, which is left out, may narrow this gap.", "In our tests on 207 iodides, it took 0.2 eV off the gap in the median, and up to 0.5.", "HSE06 with spin–orbit coupling isn't set up here for magnets.", "An atomic sphere holds only a third to three quarters of a 4d or 5d ion's spin.", "The remaining notes are on the crystal's structure and ground state.", "The ground state's two gaps alone don't show whether spin–orbit coupling has inverted the bands.", "r²SCAN+U+rVV10 can choose the wrong magnetic order, or give one to a crystal that really has none."], "caution": "The crystal's structure or ground state is in some doubt; see the notes after the results.", "values": {"band_gap_eV": 1.15, "gap_type": "direct", "least_direct_gap_eV": 1.15, "band_gap_with_spin_orbit_eV": null, "sizes_of_the_largest_moments_within_atomic_spheres_μB": {"Mo": 1.5}}, "structure": {"cell": {"a": 7.367, "c": 11.134}, "sites": [["Rb", "4b", 0, 0.5, 0], ["Mo", "2a", 0, 0, 0.2494], ["I", "2a", 0, 0, 0.4997], ["Br", "2a", 0, 0, 0.0149], ["Br", "8c", 0.2438, 0.2438, 0.2512]], "relaxed_in": "r²SCAN+U+rVV10 (U = 2.7 eV on Mo)", "starting_structure": "a calculated one from the Alexandria database"}, "ground_state": {"method": "r²SCAN+U+rVV10", "program": "dft", "energy_above_hull_meV_per_atom": 65, "band_gap_eV": 0.59, "band_gap_with_spin_orbit_eV": 0.39, "magnetic_order": "antiferromagnetic"}, "notes_on_the_results": {"notes": ["The remaining notes are on the crystal's structure and ground state.", "The gap in r²SCAN+U+rVV10 may be too narrow, but a U on Mo or W can also open a gap in a crystal that is really a metal."]}, "run_times": {"this_property": ["HSE06 single point with band energies (18 atoms, 18 k-points, bands at 4 k-points, spin-polarised): 89 s on 16 vCPUs (Intel Xeon)."]}}